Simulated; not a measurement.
{"formula": "Y2ZrS5", "space_group": "Cmcm", "property": "refractive index and optical absorption", "method": {"name": "r²SCAN+rVV10 by independent particles, moved to HSE06's gap, without excitons, local fields, phonons or spin–orbit coupling", "program": "dft", "known_error": "In our tests on 54 crystals with direct gaps over 1.2 eV, it missed the refractive index measured below the gap by 3% on average, while Abbe numbers were about a quarter too high, and absorption near the edge was often only half the measured."}, "notes": ["The onsets share the error of HSE06's gap. In our tests on 150 semiconductors to which it gave 1 to 4 eV, HSE06 missed the measured gap by 0.3 eV on average, and was up to about 1 eV too narrow in ionic ones.", "The remaining notes are on the crystal's structure and ground state.", "The gap in r²SCAN+rVV10 is typically 20 to 30% too narrow, by our tests."], "caution": "The crystal's structure or ground state is in some doubt; see the notes after the results.", "structure": {"cell": {"a": 5.204, "b": 12.984, "c": 12.7}, "sites": [["Y", "8f", 0, 0.1458, 0.0612], ["Zr", "4c", 0, 0.8064, 0.25], ["S", "4c", 0, 0.262, 0.25], ["S", "8f", 0, 0.0493, 0.6235], ["S", "8f", 0, 0.3115, 0.5814]], "relaxed_in": "r²SCAN+rVV10", "starting_structure": "a calculated one from the Alexandria database"}, "values": {"refractive_index_at_long_wavelengths": 2.42, "electronic_permittivity": 5.85, "refractive_index_at_589_nm": 2.62, "refractive_index_at_589_nm_by_polarisation": {"along a": 2.54, "along b": 2.61, "along c": 2.7}, "birefringence_at_long_wavelengths": 0.115, "birefringence_at_589_nm": 0.158, "abbe_number": null, "onset_of_direct_absorption_at_1_per_μm_eV": 2.76, "onset_above_band_gap_eV": 0.2, "onset_of_direct_absorption_at_10_per_μm_eV": 3.29, "direct_absorption_at_589_nm_per_μm": 0, "efficiency_of_an_ideal_solar_cell_0.5_μm_thick_by_direct_absorption_percent": 7.4}, "ground_state": {"method": "r²SCAN+rVV10", "program": "dft", "energy_above_hull_meV_per_atom": 120, "magnetic_order": "none"}, "notes_on_the_results": {"notes": ["Every transition is moved up by 0.61 eV, which makes the least direct gap 2.63 eV, as in HSE06. The band gap in HSE06 is 2.56 eV, and without phonons nothing is absorbed between the two.", "The transition across r²SCAN+rVV10's least direct gap, at Γ, is weak: its Kane energy 2|p|²/m is 0.19 eV, as a mean over polarisations (0.58 along a, 0.00 along b and 0.00 along c). The first transition at that point whose mean Kane energy is 1 eV or more lies 0.85 eV higher.", "Some polarisation reaches 1 per μm at 2.71 eV, and at 2.97 eV all of them do, a spread of 0.26 eV. By axis, it is first reached at 2.71 eV along a, 2.97 eV along b and 2.73 eV along c.", "Up to 10 eV, the mean ε₂, smoothed by 0.1 eV, has peaks of 8.2 at 4.0 eV, 5.7 at 4.9 eV, 6.5 at 5.8 eV and 6.5 at 8.1 eV.", "The mean index rises by 0.2080 from 656 to 486 nm, for an Abbe number of 7.8, which doesn't count, since the crystal absorbs at or near those wavelengths.", "Sunlight (AM1.5G) offers 5.6 mA/cm² above the band gap of 2.56 eV, of which a film 500 nm thick on a mirror, with no reflection at its front, absorbs 3.6 by direct transitions. With only the radiative loss of a perfect absorber with that gap, a film's efficiency would be 7.4%.", "The remaining notes are on the crystal's structure and ground state.", "The crystal lies 120 meV per atom above another structure of this formula, one from the Materials Project in space group Pnma."]}, "run_times": {"this_property": ["HSE06 single point with band energies (16 atoms, 24 k-points, bands at 6 k-points): 19 s on 16 vCPUs (AMD EPYC).", "r²SCAN+rVV10 single point with independent-particle optics (16 atoms, 48 k-points, 24-point k-mesh for the optics, 171 bands, k·p interpolation between the k-points): 1.7 min on 4 vCPUs (AMD EPYC).", "r²SCAN+rVV10 single point with independent-particle optics (16 atoms, 48 k-points, 1 k-point for the optics, 59 empty bands): 40 s on 4 vCPUs (AMD EPYC).", "Together these used 15 vCPU-minutes."]}}